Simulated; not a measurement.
{"formula": "Mg4In4Ga", "space_group": "I4/mmm", "property": "orbital make-up of the electronic states", "method": {"name": "r²SCAN, with Löwdin's projections of the states", "program": "our DFT code", "known_error": "In our tests on 61 crystals, our DFT code and VASP agreed within 0.05 eV on a centre and 1 point on a share nine times in ten, but another choice of orbitals often changes a share by 10 to 60% of itself, and typically moves a centre by 0.1 eV, or by 0.3 for an early metal's d and 0.7 for a metal's p."}, "notes": ["Our DFT code projects the states on free atoms' orbitals, made orthogonal by Löwdin's method, and our own script averages over energy, so counts and shares are approximate.", "A shell's centre is the mean energy of the middle 80% of its filled states, over all its element's atoms, and its marks are the means around their 10% and 90% points. Its count includes its share of the bonds, so a formally empty shell has one too.", "Energies are from the Fermi level, and states are counted down to −17 eV. A shell may have gaps between its marks, so its centre is a mean and needn't be a level. Weight in a distant band can pull a mark far out, and the centre too.", "Densities of states are of both spins, and are converged to about 5%, except beside narrow peaks and in dips. Those at the Fermi level are averaged over about 0.1 eV, so beside a steep edge they take in its tail.", "The rest of the states lies in shells that aren't named, such as most elements' outer s, or in no orbital, as between the atoms. Most metals' empty p shells aren't projected on, so their neighbours' counts and shares take in part of that weight.", "These states are calculated without spin–orbit coupling, which would split In 5p."], "structure": {"cell": {"a": 9.609, "c": 4.369}, "sites": [["Mg", "8h", 0.3374, 0.3374, 0], ["In", "8i", 0.324, 0, 0], ["Ga", "2a", 0, 0, 0]], "relaxed_in": "r²SCAN", "starting_structure": "a calculated one from the Alexandria database"}, "values": {"filled_shells": {"In 5s": {"electrons_per_atom": 1.4, "centre_eV": -5.18, "lower_mark_eV": -8.6, "upper_mark_eV": -1.2}, "In 5p": {"electrons_per_atom": 2.5, "centre_eV": -3.23, "lower_mark_eV": -7.3, "upper_mark_eV": -0.6}, "Ga 4s": {"electrons_per_atom": 1.5, "centre_eV": -5.65, "lower_mark_eV": -8.5, "upper_mark_eV": -1.4}, "Ga 4p": {"electrons_per_atom": 2.7, "centre_eV": -3.08, "lower_mark_eV": -6.5, "upper_mark_eV": -0.6}}, "states_at_the_fermi_level_per_eV_per_atom": 0.36, "mean_states_per_eV_per_atom_in_ranges_from_the_fermi_level": {"−1.5 to 0 eV": 0.37, "−0.3 to 0 eV": 0.37, "0 to 0.3 eV": 0.37, "0 to 1.5 eV": 0.41}, "shares_at_the_fermi_level_percent": {"In 5p": 45, "In 5s": 15, "Ga 4p": 12, "Ga 4s": 3, "the rest": 25}, "states_at_the_fermi_level_per_eV_per_atom_of_its_element": {"In 5s": 0.12, "In 5p": 0.37, "Ga 4s": 0.081, "Ga 4p": 0.4}}, "ground_state": {"method": "r²SCAN", "program": "our DFT code", "energy_above_hull_meV_per_atom": 56, "magnetic_order": "none"}, "notes_on_the_results": {"notes": ["Within 1.5 eV of the Fermi level the density of states, per eV and atom and averaged over about 0.1 eV, is highest (0.46) at +0.85 eV. Within 1.5 eV of the Fermi level it is lowest (0.35) at +0.50 eV."]}, "run_times": {"this_property": ["Our DFT code, r²SCAN single point with density of states (9 atoms, 9×9×9 k-mesh, 17×17×17 k-mesh for the density of states): 23 s on 16 vCPUs (AMD EPYC)."]}}